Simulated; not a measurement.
{"formula": "As2TeSe2", "space_group": "C2/m", "property": "lattice thermal conductivity", "of": {"temperature_K": 300}, "method": {"name": "the phonons' Boltzmann equation with three-phonon, four-phonon and isotope scattering, and wave-like tunnelling between branches, on forces from r²SCAN+rVV10", "program": "The DFT code, phono3py 4.13 and FourPhonon 1.3, with our own scripts for the force constants", "known_error": "In our test of r²SCAN+rVV10 near 300 K on 14 crystals of layers or chains, and none of molecules, it was typically a factor of 1.4 from the measured value, and mostly too high."}, "notes": ["Te and Se are ordered here on sites with like surroundings, over which a real sample may mix them at random. The conductivity is the ordered model's. Scattering by disorder is left out, so the disordered alloy's may be several times lower, above all where it mixes unlike masses.", "The conductivity is a mean over directions, for the perfect lattice as it is at 0 K, whether or not that survives to this temperature.", "The force constants were fitted to the forces in 142 randomly displaced supercells, with Born charges found by perturbation theory with r²SCAN.", "Across weak bonds the value is the least sure: in three layered crystals, other random supercells moved it by 11 to 24%, and the ratio of the best direction to the worst by up to 37%.", "The strongest bonds set the cubic forces' share, which says little of a loosely held atom.", "The carriers' medians are weighted by the heat that each mode carries, and that of the free path needn't be the product of the other two. These medians follow whichever modes still carry the heat, so more scattering can raise them.", "The carriers' speed along a direction is only its part that way, and the figures that name no direction are of the mean.", "Branches are counted from the lowest at each wavevector.", "The phonons' mesh has 1,050 wavevectors, and a listed mode's share of the heat is that of all its equivalent wavevectors together. The modes nearest Γ also stand for the longer waves that the mesh misses, so their shares, and those of the lowest frequencies, depend on the mesh.", "Tunnelling between branches is in the conductivity, and is left out of the shares of the heat and of the medians.", "The grains' walls are taken to scatter every phonon. The values by axis within one grain have the bulk crystal's tunnelling.", "An element's sites are numbered in the order in which the structure lists them.", "Wavevectors q are in the reciprocal axes of the conventional cell.", "The values leave out spin–orbit coupling.", "The remaining notes are on the crystal's structure and ground state.", "Without spin–orbit coupling, a narrow gap in r²SCAN+rVV10 of a compound of Sb, Te, Hg or Tl can be too wide as well as too narrow."], "caution": "Some of these results are doubtful; see the notes after them.", "values": {"conductivity_W_per_m_K": 1.4, "conductivity_by_axis_W_per_m_K": {"a": 0.62, "b": 2.7, "c": 0.83}, "principal_conductivities_W_per_m_K": [0.54, 0.89, 2.7], "isotopically_pure_conductivity_W_per_m_K": 1.4, "conductivity_in_100_nm_grains_W_per_m_K": 1.2, "conductivity_by_axis_within_one_100_nm_grain_W_per_m_K": {"a": 0.44, "b": 2.4, "c": 0.67}, "frequency_below_which_heat_is_carried_in_100_nm_grains_cm-1": {"50%": 44, "90%": 106}, "percent_of_heat_by_the_lowest_three_branches_in_100_nm_grains": 55, "lattice_thermal_diffusivity_mm2_per_s": 0.91, "isochoric_heat_capacity_MJ_per_m3_K": 1.53, "heat_carriers": {"median_free_path_nm": 9.6, "median_speed_km_per_s": 1.6, "median_lifetime_ps": 6.3, "percent_of_heat_capacity_that_carries_half_the_heat": 2.5}, "heat_carriers_along_the_best_direction": {"median_speed_km_per_s": 1.4, "median_lifetime_ps": 5.2, "percent_of_heat_capacity_that_carries_half_the_heat": 2.8}, "heat_carriers_along_the_worst_direction": {"median_speed_km_per_s": 1.1, "median_lifetime_ps": 19, "percent_of_heat_capacity_that_carries_half_the_heat": 0.17}, "frequency_below_which_heat_is_carried_cm-1": {"50%": 37, "90%": 94}, "percent_of_heat_by_frequency_cm-1": {"0 to 20": 22, "20 to 40": 31, "40 to 60": 24, "60 to 80": 11, "80 to 100": 3, "100 to 120": 3, "120 to 140": 1, "140 to 160": 1, "over 160": 5}, "percent_of_heat_by_branch": {"1": 21, "2": 20, "3": 21, "4": 6, "5": 7, "6": 4, "7 to 30": 22}, "modes_that_carry_the_most_heat": [{"branch": 3, "at": "q = (1/5, 1/15, 0)", "equivalent_wavevectors": 4, "frequency_cm-1": 26, "speed_km_per_s": 3.8, "lifetime_ps": 17, "percent_of_heat": 2.1}, {"branch": 3, "at": "q = (1/5, 0, 0)", "equivalent_wavevectors": 2, "frequency_cm-1": 11, "speed_km_per_s": 2.3, "lifetime_ps": 86, "percent_of_heat": 1.8}, {"branch": 3, "at": "q = (0, 1/15, 0)", "equivalent_wavevectors": 2, "frequency_cm-1": 24, "speed_km_per_s": 4.0, "lifetime_ps": 19, "percent_of_heat": 1.7}, {"branch": 3, "at": "q = (0, 0, 1/7)", "equivalent_wavevectors": 2, "frequency_cm-1": 14, "speed_km_per_s": 2.7, "lifetime_ps": 46, "percent_of_heat": 1.5}, {"branch": 2, "at": "q = (1/5, 0, 0)", "equivalent_wavevectors": 2, "frequency_cm-1": 8, "speed_km_per_s": 1.8, "lifetime_ps": 90, "percent_of_heat": 1.2}, {"branch": 1, "at": "q = (1/5, 1/15, 0)", "equivalent_wavevectors": 4, "frequency_cm-1": 12, "speed_km_per_s": 1.9, "lifetime_ps": 34, "percent_of_heat": 1.1}, {"branch": 2, "at": "q = (0, 1/15, 1/7)", "equivalent_wavevectors": 4, "frequency_cm-1": 15, "speed_km_per_s": 1.9, "lifetime_ps": 34, "percent_of_heat": 1.1}, {"branch": 2, "at": "q = (1/5, 1/15, 0)", "equivalent_wavevectors": 4, "frequency_cm-1": 15, "speed_km_per_s": 2.3, "lifetime_ps": 24, "percent_of_heat": 1.1}], "heat_capacity_weighted_anharmonic_linewidth_percent_of_frequency": 5.0, "cubic_forces_at_classical_thermal_displacements_percent_of_harmonic": 18, "four_phonon_percent_of_heat_carrying_phonons_scattering": 11, "tunnelling_percent_of_conductivity": 12}, "structure": {"cell": {"a": 14.327, "b": 3.842, "c": 9.507, "beta": 94.86}, "sites": [["As", "4i", 0.1178, 0, 0.4333], ["As", "4i", 0.2952, 0, 0.8632], ["Te", "4i", 0.4738, 0, 0.7213], ["Se", "4i", 0.1373, 0, 0.9653], ["Se", "4i", 0.2662, 0, 0.3298]], "relaxed_in": "r²SCAN+rVV10", "starting_structure": "a calculated one, made by putting other elements into a structure from the Materials Project or the Crystallography Open Database and relaxing it with the learned potential PET-OMat"}, "ground_state": {"method": "r²SCAN+rVV10", "program": "dft", "energy_above_hull_meV_per_atom": 2, "magnetic_order": "none"}, "notes_on_the_results": {"notes": ["The direction of the lowest principal value lies 24° from the normal to b and c.", "The conductivity would be 13% higher without four-phonon scattering, and 3% lower in the relaxation-time approximation.", "Our own correction for the longest sound waves, which phono3py's mesh samples poorly, gives 8% of the conductivity.", "Tunnelling isn't calculated again for the mean values without four-phonon scattering, with one isotope of each element and in grains, but is held at 0.16 W/(m K).", "By the fitted force constants, the lowest optical mode at Γ is 38 cm⁻¹, with 49% of its kinetic energy on Te, 36% on As (35% on As1) and 15% on Se (12% on Se2); and the lowest mode of the waves that double the cell, at q = (1, 0, 1/2), is 22 cm⁻¹, with 50% of its kinetic energy on Te, 30% on As (16% on As2 and 14% on As1) and 20% on Se (17% on Se1). Under 40 cm⁻¹ the fit can be off by tens of cm⁻¹, and can hide a weak instability.", "At 300 K its phonons are strongly damped. Heat then also shifts their frequencies, which is left out, and can change the value by a third or more.", "A separate calculation of its harmonic spectrum, by frozen waves, found no imaginary mode at its own wavevectors."]}, "run_times": {"this_property": ["Drawing of randomly displaced supercells: 2 s on 4 vCPUs (Intel Xeon).", "r²SCAN+rVV10 single point, 146 runs: from 7 s (30 atoms, 2×2×2 k-mesh) to 56 s (50 atoms, 18 k-points) on 16 vCPUs (AMD EPYC), summing to 45 min.", "r²SCAN DFPT permittivity and Born charges with their ground state (10 atoms, 108 k-points, further k-points of its own for the field's response): 67 s on 16 vCPUs (AMD EPYC).", "phono3py and FourPhonon, phonon Boltzmann transport with three-phonon scattering and randomly sampled four-phonon processes, after a fit of force constants to given forces (10 atoms, 1,050 three-phonon q-points): 4.9 min on 16 vCPUs (Intel Xeon).", "Together these used 14 vCPU-hours."]}}